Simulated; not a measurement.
{"formula": "Ca4LaO(BO3)3", "space_group": "Cm", "property": "point defect", "of": {"defect": "N on O's site", "site": ["O", "4b", 0.322, 0.2707, 0.9453]}, "method": {"name": "r²SCAN supercell at one k-point, searched from several starting structures in PBEsol, relaxed in VASP, given its energies by single points in our DFT code, corrected for its size, and set against HSE06's band edges", "program": "VASP 6.6.1 for the supercells' structures, with our DFT code for their energies, our DFT code for the band edges and the permittivity, and pydefect 0.10.1 for the correction", "known_error": "Twenty-four acceptors' levels were 0.26 eV from measured ones on average, and mostly too deep; formation energies were 0.5 eV off for Schottky and Frenkel pairs, nearly all in halides, and a like calculation of neutral oxygen vacancies was 0.8 eV off. All those tests but the oxygen vacancies' had VASP's energies for the supercells, and not our DFT code's. The cells weren't relaxed again in our DFT code, which would usually change the energies only slightly. A capture's relaxation and emission peak are more sensitive to that."}, "notes": ["The remaining notes are on the crystal's structure and ground state.", "The gap in r²SCAN is typically 20 to 30% too narrow, by our tests."], "caution": "Some of these results are doubtful; see the notes after them.", "values": {"host_band_gap_eV": 6.06, "stable_charges": [1, 0, -1], "transition_levels": [{"charges": "+1/0", "above_valence_band_eV": null, "below_conduction_band_eV": null}, {"charges": "0/-1", "above_valence_band_eV": 2.52, "below_conduction_band_eV": 3.54}], "formation_energy_with_fermi_level_at_valence_band_top_eV": {"+2": null, "+1": null, "0": 2.27, "-1": 4.79}, "formation_energy_with_fermi_level_in_mid_gap_eV": 1.76, "growth_for_these_energies": {"favours_the_defect": "most", "chemical_potentials_from_elements_at_0_K_eV": {"N": -1.03, "O": -3.92}, "in_equilibrium_with": ["N₂ gas at 1000 K and 1 bar", "solid Ca₃(BO₃)₂ from the Materials Project", "solid La₂₆O₂₇(BO₃)₈ from the Materials Project", "solid Ca₃La₃(BO₃)₅ from the Materials Project", "solid BN from the Materials Project"]}, "unpaired_electrons": {"+1": null, "0": 1, "-1": 0}, "capture_of_a_carrier": {"charge_before": 0, "captures": "electron", "zero_phonon_line_eV": 3.54, "relaxation_energy_eV": 1.33, "mean_phonon_energy_meV": 76, "huang_rhys_factor": null, "classical_barrier_to_nonradiative_capture_eV": null, "emission_peak_if_radiative_eV": 2.21, "emission_width_at_300_K_eV": 0.79}}, "structure": {"cell": {"a": 8.147, "b": 16.047, "c": 3.628, "beta": 101.4}, "sites": [["Ca", "4b", 0, 0.1144, 0], ["Ca", "4b", 0.1287, 0.3186, 0.3381], ["La", "2a", 0.3532, 0, 0.6652], ["B", "2a", 0.7412, 0, 0.3764], ["B", "4b", 0.3128, 0.1958, 0.7578], ["O", "2a", 0.1734, 0, 0.0818], ["O", "2a", 0.5683, 0, 0.279], ["O", "4b", 0.1601, 0.1687, 0.5588], ["O", "4b", 0.322, 0.2707, 0.9453], ["O", "4b", 0.326, 0.4252, 0.4247], ["O", "4b", 0.4554, 0.1485, 0.7631]], "relaxed_in": "r²SCAN", "starting_structure": "a measured one from the Crystallography Open Database"}, "ground_state": {"method": "r²SCAN", "program": "our DFT code", "energy_above_hull_meV_per_atom": 1, "magnetic_order": "none"}, "notes_on_the_results": {"notes": ["Charges from +3 to −1 were calculated, in a supercell of 72 atoms whose images lie 9.8 Å apart. There, at one mean-value k-point, away from Γ, VASP relaxed 16 defect structures with PBEsol, and then, with r²SCAN, the best at each charge that the defect held. A relaxation stops, often at its first step in the second functional, once it is predicted to gain under 4 meV more in the first or 8 meV in the second, and that gain is counted. One that runs out of steps may have up to 50 meV left. The size correction (after Kumagai and Oba) uses a static permittivity of 8.8 to 14.7 by axis. Of three sites it is on the one that is lowest at a charge of −1, by 0.32 and 0.65 eV in PBEsol. Its other charges were started only there, and on another site its levels may differ. Of the six sites that O has, only three were calculated.", "Aligned by the mean electrostatic potential, HSE06's valence-band top lies 0.78 eV below r²SCAN's, and its conduction-band bottom 0.33 eV above r²SCAN's, whose gap is 4.95 eV with the supercell's settings. Unless it is said below, a deep level stays put while those edges move, so its depth changes by that edge's shift.", "The formation energies and levels are from single points in our DFT code with r²SCAN, at the same k-point, on the structures that VASP relaxed: the perfect cell's and the defect's at charges of +2, +1, 0 and −1. The elements' energies are our DFT code's too, as the chemical potentials are. The structures, the spins, the orbitals that decide which states count and the relaxation that follows a capture are VASP's. So are r²SCAN's own gap and band edges above, and the energy by which the perfect crystal traps a carrier, which therefore compares only roughly with the energies here.", "At a charge of −1, it has 1 B at 1.40 Å, where O had 1 B at 1.37 Å. At a charge of 0, with one unpaired electron and 74% of the atoms' spin on one N, it has 1 B at 1.42 Å, where O had 1 B at 1.37 Å. At a charge of +1, it has 1 B at 1.39 Å, where O had 1 B at 1.37 Å, and lies 0.4 Å off the site.", "These energies put the crystal 1 meV per atom above its competing phases of other formulas, which is within the functional's error, so it is taken as level with them, which narrows the chemical potentials' range or fixes them.", "At a charge of 0 the defect can capture an electron from the conduction-band bottom, which frees 3.54 eV. The atoms then move, by 2.5 amu^½ Å in mass-weighted distance, and give 1.33 eV to phonons, so the emission peaks at 2.21 eV. Of that relaxation, 0.48 eV is the correction for the cell's size, mostly for the ions' polarisation beyond it. The motion and its forces are only those within the cell. By the forces that set off that motion, the phonons' mean energy is 76 meV. That makes the band 0.75 eV wide at half its height in the cold, and 0.79 eV at 300 K. The classical barrier to capture and the Huang–Rhys factor are too sensitive to the small forces that were left on the initial structure to be given. Any error in HSE06's gap passes into these energies. Stiff modes rule the phonons' mean energy, so a Huang–Rhys factor made from it would be a lower bound. The electron is taken from its band's edge, though by this method it first traps itself in this crystal, by 0.71 eV, which would lower the zero-phonon line by as much. In our tests in GaN, this method's emission peaks were 0.15 to 0.9 eV too low.", "Much of the conduction-band bottom lies on La, whose 4f levels r²SCAN misplaces, so the defect's levels are less sure than usual.", "N₂ and O₂ are taken as no richer than at 1000 K and 1 bar, and all else is at 0 K. With the Fermi level less than 1.27 eV below the conduction-band bottom its energy is below zero, so it would form until it had pushed the Fermi level back.", "At a charge of +2, where it isn't stable, the last carriers may be the band's own, which only so small a cell holds near the defect. The level (+1/0) lies inside r²SCAN's own valence band, and would leave the gap if it moved with that edge to HSE06's. By this method, the last hole at a charge of +1 is bound hardly more deeply, if at all, than one that traps itself in the perfect crystal, which gains 0.88 eV with its self-interaction avoided. So it may belong or pass to the host, and that charge may not be stable. Only the nearest neighbours are listed, so longer bonds may be left out. HSE06 often makes so wide a gap too narrow, by a few tenths of an eV or, in the widest, by over 2 eV, so levels may lie further from one edge or both than is given, and one just inside the true gap may be missed. The edges' error also passes into the formation energies of charged states, and of those with a shallow or localised carrier.", "With two or more holes, this defect may have a lower structure than the search found, since the atoms around it can then bond or move in more ways than were tried. So the values that this is likeliest to change aren't given, and the others are for the structures that were found."]}, "run_times": {"this_property": ["Our DFT code, r²SCAN single point (18 atoms, 48 k-points): 15 s on 4 vCPUs (AMD EPYC).", "Our DFT code, HSE06 single point (18 atoms, 24 k-points): 41 s on 16 vCPUs (AMD EPYC).", "Our DFT code, r²SCAN single point with band energies (18 atoms, 81 k-points, bands at 4 k-points): 18 s on 4 vCPUs (AMD EPYC).", "Our DFT code, r²SCAN DFPT Γ-point phonons, permittivity and Born charges with their ground state (18 atoms, 48 k-points, further k-points of its own for the field's response): 48 s on 16 vCPUs (AMD EPYC).", "pydefect, finite-size charge corrections, 18 runs: 2 to 3 s each on 4 vCPUs, summing to 49 s.", "Our DFT code, r²SCAN single point, 5 runs (72 atoms, 1 k-point): from 17 s (charged cell) to 35 s (spin-polarised) on 4 vCPUs (Intel Xeon), summing to 2.2 min.", "Its runs, timed or not, include those on the perfect crystal, and any on an element, but not those behind its hull of competing phases."]}}